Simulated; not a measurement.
{"subject": "Diffusion of one Re adatom on bare Si(100), with buckled dimers (p(2×2))", "series": ["Adatoms on bare Si(100), with buckled dimers (p(2×2)), in which the adatom changes", "Re adatoms on bare faces of compounds and semiconductors, in which the substrate changes"], "substrate": "The cell has H₁₆Si₅₆ and one adatom, in 10.87 × 10.87 Å at 90°, and is 24.7 Å high. The slab was cut from the bulk crystal, with 7 atomic layers and an H-capped back. The lowest 2 layers and their H are held. Its lattice constants are r²SCAN+rVV10's. The p(2×2) buckling stands in for the real face's closely related c(4×2). The clean slab was relaxed in each semilocal method, also from one random shake, which found nothing lower by over 0.02 eV.", "method": {"r²SCAN+rVV10": "Plane-wave PAW in the DFT code, with a cutoff of 510 eV (the middle of a smooth one), 2 × 2 k-points shifted off Γ, Gaussian smearing of 0.01 eV extrapolated to zero, and a dipole correction. Spin is collinear, with a free moment. Each site and saddle is converged to 0.03 eV/Å on DFT's own forces, and each saddle's DFT curvature along its path is negative or nearly zero, unless a doubt says otherwise. Forces had an SCF tolerance of 1e-6 eV an atom, which is looser than the default. Each energy had the default, and the program's search for lower electronic states.", "rev-vdW-DF2": "Converged in the same way in the same cell, with a cutoff of 510 eV. Its points began at r²SCAN+rVV10's, and it had no search of its own for other sites or paths.", "PBEsol": "Converged in the same way in the same cell, with a cutoff of 510 eV. Its points began at r²SCAN+rVV10's, and it had no search of its own for other sites or paths.", "HSE06+D3(BJ)": "Single points on r²SCAN+rVV10's structures, at 510 eV, with the search for lower electronic states. D3 has its published weights, under which its coefficients can jump along a path, so the barriers are HSE06's without it. Only each route's highest saddle was repeated.", "search": "The learned potential PET-MAD-S v1.6.0, corrected to this case's 351 r²SCAN+rVV10 points, proposed the structures. From 17 unlike places it found 36 sites and traced 208 paths between sites. Exchange with the surface's atoms isn't covered. Every energy here is DFT's, but which sites a saddle joins, and the stability of each point in other directions, rest on that corrected potential. Its last rounds also let routes stop at minima beneath the surface that lie above the lowest site, and those then count among its sites.", "left_out": "The energies have no zero-point or thermal part, and no spin–orbit coupling. The cell is neutral, and the surface has no defects but those named."}, "known_errors": ["Against 87 measured barriers on flat faces, mostly of metals, r²SCAN+rVV10's median error is 26% (0.08 eV), more often too high than too low, which misses our mark of 20%. Between cases that share an adatom or a substrate and differ by over 0.1 eV, it has the right order in 169 of 186 pairs, with a mean error of 47% of the mean difference. The measurements have errors too, and those of different laboratories sometimes differ severalfold. Only 9 of them aren't on metals (Ge(001), Si(001), TiO2(110), graphene), and there the median error is 31% (0.09 eV), or 26% in PBEsol.", "Against 26 measured adsorption energies of metal atoms, nearly all on metals, r²SCAN+rVV10's median error is 26% (0.53 eV; always guessing the measured median gives 15%), and it binds too strongly in 21. That misses our mark of 10%.", "A harder search from other starts, begun on another potential, was made for 19 random cases of this sort (4 slower ones, on the less symmetric faces above all, had not ended, and may do worse). It changed 1 of 18 barriers by over 0.03 eV (+0.12 eV), and 3 more had a value in only one of the searches. Rearranged structures are only met by chance, and it met one over 0.1 eV below the usual search's lowest in 4 of those cases. In one its lowest site was 0.1 eV (3%) lower.", "Thicker or wider slabs of this sort weren't tried with an adatom."], "meanings": "An adsorption energy is from the clean slab and the free atom, and is negative where the atom binds. A barrier for hopping is the highest saddle on the lowest route that was found from the adatom's lowest site to a copy of it, less that site's energy. A structure counts as rearranged, and not as a site, if an atom of the slab has left its place, or if the adatom lies over 2 Å below where it would touch the slab from above (by covalent radii).", "doubts": ["Some of these results are doubtful; see the notes after them."], "energies_eV": {"barrier for hopping, in the easiest direction": {"r²SCAN+rVV10": 1.149, "PBEsol": 1.178, "HSE06": 1.198}, "adsorption energy": {"r²SCAN+rVV10": -5.662, "rev-vdW-DF2": -5.759, "PBEsol": -6.708, "HSE06+D3(BJ)": -4.867}, "adsorption energy in the rearranged structure": {"r²SCAN+rVV10": -7.862}}, "not_found": ["rev-vdW-DF2 lacks a value where it didn't converge on such a point near the leading method's.", "r²SCAN+rVV10 has no barrier for hopping in any other direction, as its search was stopped before it had converged both the site and the saddle."], "agreement_between_methods": ["The barrier for hopping spans 0.049 eV among these 3 methods, or 4% of their mean size.", "The adsorption energy spans 1.841 eV among these 4 methods, or 32% of their mean size.", "They agree on the sign of each energy that more than one of them gives."], "routes_in_r²SCAN+rVV10": {"barrier for hopping, in the easiest direction": "The route runs along the dimer rows. On the corrected potential the route has 18 moves, of 0.1, 3.0, 0.0, 1.7, 0.4, 1.7, 0.1, 0.4, 1.6, 0.1, 0.2, 0.2, 0.1, 1.6, 0.4, 0.1, 3.0 and 0.1 Å, and advances by (5.4, 5.4) Å. It stops at a minimum beneath the surface. A move of under 0.3 Å is the surface's own rearrangement, such as a dimer's flip."}, "sites_and_saddles_in_r²SCAN+rVV10": {"lowest site": {"nearest_neighbours_A": "1 Si at 2.28, 1 Si at 2.31, 1 Si at 2.37, 1 Si at 2.41, 1 Si at 2.52, 1 Si at 2.53, 1 Si at 2.56", "height_over_the_clean_slab's_outermost_atom_A": -0.45, "most_displaced_atom_of_the_slab": "Si, by 0.78 Å", "adatom's_Bader_charge_e": -0.98, "adatom's_Hirshfeld_moment_muB": 0.3, "cell's_moment_muB": 1.0, "highest_filled_and_lowest_empty_level_at_the_sampled_k_points_from_the_vacuum_eV": {"r²SCAN+rVV10": [-4.97, -4.52], "HSE06+D3(BJ)": [-5.08, -4.33]}, "atoms_around_the_adatom_A": "Re 0.00 0.00 0.00; Si -2.03 -1.02 0.12; Si -0.91 1.72 -1.26; Si 1.59 -1.35 -1.12; Si 0.81 2.22 0.46; Si 0.10 -0.05 -2.51; Si 2.48 0.35 0.33; Si -0.08 -2.51 0.48"}, "saddle of the hop in the easiest direction": {"energy_over_the_lowest_site_eV": 1.149, "place": "beneath the surface", "nearest_neighbours_A": "1 Si at 2.22, 1 Si at 2.36, 1 Si at 2.39, 1 Si at 2.48, 1 Si at 2.66", "height_over_the_clean_slab's_outermost_atom_A": -1.44, "most_displaced_atom_of_the_slab": "Si, by 1.87 Å, with its neighbours 1 Si at 2.42, 1 Si at 2.43, 1 Re at 2.66, 1 Si at 2.67 Å", "adatom's_Hirshfeld_moment_muB": 0.54, "cell's_moment_muB": 1.0, "highest_filled_and_lowest_empty_level_at_the_sampled_k_points_from_the_vacuum_eV": {"r²SCAN+rVV10": [-4.9, -4.6], "HSE06+D3(BJ)": [-5.07, -4.42]}, "adatom's_rough_share_of_the_motion_along_the_path": 0.36, "atoms_around_the_adatom_A": "Re 0.00 0.00 0.00; Si -0.49 0.49 -2.11; Si 1.89 0.81 1.16; Si -0.86 -1.84 1.27; Si -1.73 1.75 0.30; Si 1.53 -1.57 1.51; Si 0.21 2.48 1.29; Si -2.53 -0.17 1.25; Si 2.04 -2.03 -1.07; Si 0.96 1.98 -3.02; Si -1.95 -0.97 -3.04; Si -1.85 -3.56 -0.03; Si 3.65 1.93 0.03; Si 2.32 3.13 -1.51; Si -3.16 -2.27 -1.53"}, "other site 1": {"energy_over_the_lowest_site_eV": 0.13, "nearest_neighbours_A": "2 Si at 2.36, 1 Si at 2.40, 1 Si at 2.41, 2 Si at 2.42, 1 Si at 2.53", "height_over_the_clean_slab's_outermost_atom_A": -0.38, "most_displaced_atom_of_the_slab": "Si, by 0.62 Å", "adatom's_Bader_charge_e": -0.89, "adatom's_Hirshfeld_moment_muB": 0.2, "cell's_moment_muB": 1.0, "highest_filled_and_lowest_empty_level_at_the_sampled_k_points_from_the_vacuum_eV": {"r²SCAN+rVV10": [-4.86, -4.48]}, "atoms_around_the_adatom_A": "Re 0.00 0.00 0.00; Si -2.33 -0.36 0.06; Si 2.34 0.35 0.06; Si 0.21 2.39 0.12; Si -0.21 -2.40 0.14; Si -1.47 1.47 -1.23; Si 1.47 -1.48 -1.22; Si 0.00 0.00 -2.53"}, "rearranged structure": {"energy_over_the_lowest_site_eV": -2.2, "place": "beneath the surface", "nearest_neighbours_A": "1 Si at 2.31, 2 Si at 2.48, 2 Si at 2.56, 2 Si at 2.58, 2 Si at 2.65", "height_over_the_clean_slab's_outermost_atom_A": -1.96, "most_displaced_atom_of_the_slab": "Si, by 1.14 Å, with its neighbours 2 Si at 2.40, 1 Si at 2.52, 1 Re at 2.65 Å", "adatom's_Hirshfeld_moment_muB": 0.0, "atoms_around_the_adatom_A": "Re 0.00 0.00 0.00; Si 0.00 0.00 -2.31; Si 1.70 1.72 -0.54; Si -1.72 -1.70 -0.54; Si -0.27 2.47 0.64; Si -2.47 0.27 0.64; Si 2.48 -0.24 0.67; Si 0.24 -2.48 0.67; Si -0.89 0.89 2.34; Si 0.89 -0.89 2.33; Si 1.79 3.41 1.37; Si -3.41 -1.79 1.37; Si 1.37 -1.37 -3.61; Si -1.38 1.38 -3.60; Si -1.82 -3.44 1.29; Si 3.44 1.82 1.29"}}, "clean_surface": {"band_edges_on_a_Γ_centred_2x2_mesh_from_the_vacuum_eV": {"r²SCAN+rVV10": [-5.36, -4.98], "HSE06+D3(BJ)": [-5.52, -4.79]}, "the_same_at_the_k_points_of_the_adatom's_runs,_which_can_miss_the_edges": {"r²SCAN+rVV10": [-5.35, -4.9], "HSE06+D3(BJ)": [-5.51, -4.7]}}, "free_atom": {"moment_muB": {"r²SCAN+rVV10": 5.0, "rev-vdW-DF2": 5.0, "PBEsol": 5.0, "HSE06+D3(BJ)": 5.0}}, "notes_on_the_results": {"doubts": ["The search in r²SCAN+rVV10 ended with a site or path that DFT hadn't converged and that might change a barrier.", "The search in r²SCAN+rVV10 stopped at its limit of paths or time, with rival routes untraced, so a barrier may be too high, and the direction that is called the easiest is only the easiest that was found.", "In r²SCAN+rVV10 the routes are those of an earlier round of the search. The last round's corrected potential lost one of them, or put its site or top at a point that DFT hadn't converged, within 0.1 eV.", "The search met a structure in which the atom has gone beneath the surface, or displaced or reacted with its atoms, and which is 2.20 eV lower in r²SCAN+rVV10. So any barriers are those of a metastable adatom, and the barrier to that structure, which wasn't calculated, may be lower.", "In r²SCAN+rVV10 a path between sites that is lower than the hop leads down into a rearranged structure, on the corrected potential. It wasn't counted as a hop, so the atom may well sink or react before it hops, and no rates are given.", "At the lowest site the atom lies within the top layers, with six or more of their atoms around it, so it is no ordinary adatom.", "The saddle of the hop in the easiest direction lies beneath the surface.", "In r²SCAN+rVV10 the rearranged structure has partly filled or nearly touching levels, so the energy and moment there may depend on the cell and the k-mesh, and no polaron was sought.", "For the lowest site, saddle of the hop in the easiest direction and clean slab, the program warned in HSE06+D3(BJ) that D3's coefficients switch near this geometry, which affects the adsorption energy."]}, "run_times": ["r²SCAN+rVV10 relaxation of a clean slab (72 atoms): 61 s on 16 vCPUs (AMD EPYC).", "search for sites and paths on the learned potential PET-MAD-S v1.6.0 (73 atoms): 560 s on 8 vCPUs (Intel Xeon).", "r²SCAN+rVV10 single points that steer the search in the DFT code, 69 runs (73 atoms): 12 to 37 s each on one H100.", "search for sites and paths on the learned potential PET-MAD-S v1.6.0, corrected to the DFT points so far, 2 runs (73 atoms): 2,434 to 12,846 s each on 8 vCPUs (AMD EPYC).", "search for sites and paths on the learned potential PET-MAD-S v1.6.0, corrected to the DFT points so far, 8 runs (73 atoms): 564 to 19,660 s each on 16 vCPUs (AMD EPYC, Intel Xeon).", "r²SCAN+rVV10 points that settle a minimum, and its search for lower states, in the DFT code, 5 runs (73 atoms): 35 to 54 s each on one H100.", "r²SCAN+rVV10 points that settle a saddle, and its search for lower states, in the DFT code, 24 runs (73 atoms): 33 to 216 s each on one H100.", "r²SCAN+rVV10 single point of a clean slab, with the search for lower states, in the DFT code (72 atoms): 67 s on 16 vCPUs (AMD EPYC).", "r²SCAN+rVV10 states of a free atom in the DFT code (1 atoms): 32 s on 8 vCPUs (AMD EPYC).", "r²SCAN+rVV10 single point of a clean slab, for its band edges, in the DFT code (72 atoms): 7 s on one H100.", "rev-vdW-DF2 relaxation of a clean slab, 2 runs (72 atoms): 26 to 85 s each on 16 vCPUs (AMD EPYC).", "rev-vdW-DF2 single point of a clean slab, with the search for lower states, in the DFT code (72 atoms): 47 s on 16 vCPUs (AMD EPYC).", "rev-vdW-DF2 states of a free atom in the DFT code (1 atoms): 25 s on 8 vCPUs (AMD EPYC).", "rev-vdW-DF2 points that settle a minimum, and its search for lower states, in the DFT code, 2 runs (73 atoms): 49 to 57 s each on one H100.", "rev-vdW-DF2 points that settle a saddle, and its search for lower states, in the DFT code (73 atoms): 80 s on one H100.", "PBEsol relaxation of a clean slab, 2 runs (72 atoms): 13 to 61 s each on 16 vCPUs (AMD EPYC).", "PBEsol single point of a clean slab, with the search for lower states, in the DFT code (72 atoms): 36 s on 16 vCPUs (AMD EPYC).", "PBEsol states of a free atom in the DFT code (1 atoms): 14 s on 8 vCPUs (AMD EPYC).", "PBEsol points that settle a minimum, and its search for lower states, in the DFT code, 2 runs (73 atoms): 27 to 29 s each on one H100.", "PBEsol points that settle a saddle, and its search for lower states, in the DFT code (73 atoms): 38 s on one H100.", "HSE06+D3(BJ) single point of a clean slab, with the search for lower states, in the DFT code (72 atoms): 26 s on one H100.", "HSE06+D3(BJ) states of a free atom in the DFT code (1 atoms): 29 s on 8 vCPUs (AMD EPYC).", "HSE06+D3(BJ) single point of a clean slab, for its band edges, in the DFT code (72 atoms): 10 s on one H100.", "HSE06+D3(BJ) single points, with the search for lower states, in the DFT code (73 atoms): 55 s on one H100."]}